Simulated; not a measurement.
{"formula": "Ba2SrCaTe4", "space_group": "P2/m", "property": "lattice thermal conductivity", "of": {"temperature_K": 600}, "method": {"name": "the phonons' Boltzmann equation with three-phonon, four-phonon and isotope scattering, and wave-like tunnelling between branches, on forces from r²SCAN+rVV10", "program": "The DFT code, phono3py 4.13 and FourPhonon 1.3, with our own scripts for the force constants", "known_error": "In our test of r²SCAN near 300 K on 44 crystals that are bonded in three dimensions, it lay typically 13% above single crystals' measured values and 50% above polycrystals', and one in ten was off by a factor of 2."}, "notes": ["Ba and Sr are ordered here on sites with like surroundings, over which a real sample may mix them at random. The conductivity is the ordered model's. Scattering by disorder is left out, so the disordered alloy's may be several times lower, above all where it mixes unlike masses.", "The conductivity is a mean over directions, for the perfect lattice as it is at 0 K, whether or not that survives to this temperature.", "The force constants were fitted to the forces in 178 randomly displaced supercells, with Born charges found by perturbation theory with r²SCAN.", "The strongest bonds set the cubic forces' share, which says little of a loosely held atom.", "The carriers' medians are weighted by the heat that each mode carries, and that of the free path needn't be the product of the other two. These medians follow whichever modes still carry the heat, so more scattering can raise them.", "Branches are counted from the lowest at each wavevector.", "The phonons' mesh has 1,377 wavevectors, and a listed mode's share of the heat is that of all its equivalent wavevectors together. The modes nearest Γ also stand for the longer waves that the mesh misses, so their shares, and those of the lowest frequencies, depend on the mesh. The four-phonon rates are sampled at random, so the lifetime and share of a mode that is scattered mostly that way can be far off.", "Tunnelling between branches is in the conductivity, and is left out of the shares of the heat and of the medians.", "An element's sites are numbered in the order in which the structure lists them.", "Wavevectors q are in the reciprocal axes of the conventional cell.", "The values leave out spin–orbit coupling.", "The remaining notes are on the crystal's structure and ground state.", "The gap in r²SCAN+rVV10 is typically 20 to 30% too narrow, by our tests.", "With spin–orbit coupling a gap in r²SCAN+rVV10 is usually too narrow, so it needn't be nearer the real one than the gap without."], "structure": {"cell": {"a": 8.278, "b": 4.78, "c": 8.295, "beta": 109.43}, "sites": [["Ba", "1a", 0, 0, 0], ["Ba", "1e", 0.5, 0.5, 0], ["Sr", "1f", 0, 0.5, 0.5], ["Ca", "1g", 0.5, 0, 0.5], ["Te", "2m", 0.2498, 0, 0.7326], ["Te", "2n", 0.2625, 0.5, 0.2711]], "relaxed_in": "r²SCAN+rVV10", "starting_structure": "a calculated one from the Alexandria database"}, "values": {"conductivity_W_per_m_K": 2.1, "conductivity_by_axis_W_per_m_K": {"a": 2.0, "b": 2.2, "c": 2.2}, "isotopically_pure_conductivity_W_per_m_K": 2.2, "conductivity_in_100_nm_grains_W_per_m_K": 1.6, "conductivity_by_axis_within_one_100_nm_grain_W_per_m_K": {"a": 1.6, "b": 1.7, "c": 1.7}, "frequency_below_which_heat_is_carried_in_100_nm_grains_cm-1": {"50%": 48, "90%": 87}, "percent_of_heat_by_the_lowest_three_branches_in_100_nm_grains": 57, "lattice_thermal_diffusivity_mm2_per_s": 2.0, "isochoric_heat_capacity_MJ_per_m3_K": 1.07, "heat_carriers": {"median_free_path_nm": 14, "median_speed_km_per_s": 1.6, "median_lifetime_ps": 7.8, "percent_of_heat_capacity_that_carries_half_the_heat": 3.7}, "frequency_below_which_heat_is_carried_cm-1": {"50%": 42, "90%": 83}, "percent_of_heat_by_frequency_cm-1": {"0 to 10": 6, "10 to 20": 16, "20 to 30": 11, "30 to 40": 15, "40 to 50": 16, "50 to 60": 12, "60 to 70": 6, "70 to 80": 6, "80 to 90": 6, "90 to 100": 3, "over 100": 3}, "percent_of_heat_by_branch": {"1": 33, "2": 18, "3": 16, "4": 6, "5": 5, "6": 3, "7 to 24": 21}, "modes_that_carry_the_most_heat": [{"branch": 1, "at": "q = (0, 1/17, 0)", "equivalent_wavevectors": 2, "frequency_cm-1": 7, "speed_km_per_s": 1.7, "lifetime_ps": 460, "percent_of_heat": 2.1}, {"branch": 1, "at": "q = (0, 1/17, 1/9)", "equivalent_wavevectors": 4, "frequency_cm-1": 11, "speed_km_per_s": 1.7, "lifetime_ps": 240, "percent_of_heat": 2.1}, {"branch": 1, "at": "q = (1/9, 1/17, 0)", "equivalent_wavevectors": 4, "frequency_cm-1": 10, "speed_km_per_s": 1.6, "lifetime_ps": 220, "percent_of_heat": 1.9}, {"branch": 2, "at": "q = (1/9, 0, −1/9)", "equivalent_wavevectors": 2, "frequency_cm-1": 9, "speed_km_per_s": 1.6, "lifetime_ps": 350, "percent_of_heat": 1.8}, {"branch": 1, "at": "q = (1/9, 0, −1/9)", "equivalent_wavevectors": 2, "frequency_cm-1": 9, "speed_km_per_s": 1.6, "lifetime_ps": 310, "percent_of_heat": 1.6}, {"branch": 3, "at": "q = (0, 0, 1/9)", "equivalent_wavevectors": 2, "frequency_cm-1": 16, "speed_km_per_s": 3.3, "lifetime_ps": 68, "percent_of_heat": 1.5}, {"branch": 3, "at": "q = (1/9, 0, 0)", "equivalent_wavevectors": 2, "frequency_cm-1": 16, "speed_km_per_s": 3.3, "lifetime_ps": 62, "percent_of_heat": 1.3}, {"branch": 1, "at": "q = (1/9, 1/17, 1/9)", "equivalent_wavevectors": 4, "frequency_cm-1": 15, "speed_km_per_s": 1.6, "lifetime_ps": 160, "percent_of_heat": 1.1}], "heat_capacity_weighted_anharmonic_linewidth_percent_of_frequency": 3.3, "that_linewidth_without_four_phonon_scattering_percent": 1.9, "cubic_forces_at_classical_thermal_displacements_percent_of_harmonic": 28, "four_phonon_percent_of_heat_carrying_phonons_scattering": 18, "tunnelling_percent_of_conductivity": 9}, "ground_state": {"method": "r²SCAN+rVV10", "program": "dft", "energy_above_hull_meV_per_atom": 21, "magnetic_order": "none"}, "notes_on_the_results": {"notes": ["The conductivity would be 26% higher without four-phonon scattering, and 1% lower in the relaxation-time approximation.", "Our own correction for the longest sound waves, which phono3py's mesh samples poorly, gives 6% of the conductivity.", "The grains' walls are taken to scatter every phonon. The conductivity in grains includes 0.19 W/(m K) of tunnelling, which was calculated again with the walls' scattering added to the modes' widths. The values by axis within one grain include tunnelling.", "Tunnelling isn't calculated again for the mean values without four-phonon scattering and with one isotope of each element, but is held at 0.19 W/(m K).", "By the fitted force constants, the lowest optical mode at Γ is 46 cm⁻¹, with 55% of its kinetic energy on Te (31% on Te2 and 24% on Te1) and 36% on Ba (20% on Ba1 and 17% on Ba2); and the lowest mode of the waves that double the cell, at q = (1/2, 0, 1/2), is 34 cm⁻¹, with 52% of its kinetic energy on Te (52% on Te1), 30% on Ba (30% on Ba2) and 18% on Sr. Under 40 cm⁻¹ the fit can be off by tens of cm⁻¹, and can hide a weak instability. A mode can be low because its atoms are heavy, so these shares needn't show which atom is held most loosely.", "A separate calculation of its harmonic spectrum, by frozen waves, found no imaginary mode at its own wavevectors."]}, "run_times": {"this_property": ["Drawing of randomly displaced supercells: 1 s on 4 vCPUs (AMD EPYC).", "r²SCAN+rVV10 single point, 90 runs: from 8 s (40 atoms, 4 k-points) to 26 s (40 atoms, 2×2×2 k-mesh) on 16 vCPUs, summing to 20 min.", "r²SCAN+rVV10 single point, 92 runs: from 21 s (24 atoms, 8 k-points) to 28 s (24 atoms, 2×2×2 k-mesh) on 4 vCPUs (AMD EPYC), summing to 38 min.", "r²SCAN DFPT permittivity and Born charges with their ground state (8 atoms, 54 k-points, further k-points of its own for the field's response): 34 s on 16 vCPUs (AMD EPYC).", "phono3py and FourPhonon, phonon Boltzmann transport with three-phonon scattering and randomly sampled four-phonon processes, after a fit of force constants to given forces (8 atoms, 1,377 three-phonon q-points): 6.1 min on 16 vCPUs (AMD EPYC).", "Together these used 9.7 vCPU-hours."]}}